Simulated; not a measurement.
{"property": "capture of carriers at a defect's level", "host": "monoclinic HfO₂", "formula": "HfO2", "space_group": "P2_1/c", "defect": "C on a site of O next to Nb on a site of Hf", "symbol": "C_O–Nb_Hf", "level": "(+1/0)", "lies_on": "site 1 of O's 2 kinds (4 Hf at a mean 2.20 Å in the crystal)", "method": "Every value is calculated by DFT, and not measured, in our plane-wave PAW DFT code. Each is under its method's name: the screened hybrid HSE06; DD-r²SCAN, which is r²SCAN with a share of 1/ε∞ = 0.22 of unscreened exact exchange; the middle-range hybrid HISS; or plain r²SCAN, whose gap is too narrow. The cell has 144 sites, on r²SCAN's lattice, with one mean-value k-point and smooth cutoffs centred on 510 eV (HSE06 and HISS) and 540 eV (DD-r²SCAN and r²SCAN). Each charge's start came from a search of many sites, shapes and spins in r²SCAN and HSE06, on an earlier build. HSE06 relaxed those starts. To find two states that a downhill path joins, one charge's structure is then given the other charge and relaxed. Each method relaxed both states at those spins, and followed each along the line through the minima, with closed shells kept unpolarised. Lower electronic states were searched for at both minima's structures, and not at the other points. The points take a looser SCF tolerance than the default, which moved a test's energy by under 0.2 meV. Where the carrier leaves its orbital on the defect, the difference of the two curves is extended as a straight line. Levels have Kumagai and Oba's correction (Phys. Rev. B 89, 195205), and count from that method's own band edges. The ions beyond the cell are added, as a second vibration that a point charge displaces, to the relaxation energies, Huang–Rhys factors, light, barriers and cross-sections. Cross-sections follow Alkauskas, Yan and Van de Walle (Phys. Rev. B 90, 075202), on each method's anharmonic curves. All take HSE06's electron–phonon coupling with the bands within 26 meV of the edge, uncorrected for the cell's charge, and a point charge's Sommerfeld factor at HSE06's harmonic mean mass. That analysis is by our own code. There is no spin–orbit coupling, dispersion term, vibrational entropy or narrowing of the gap by vibrations.", "lab_check": {"result": "This kind missed most of the marks that were set before it was compared with measurements. Only its levels passed. The figures are HSE06's, mostly for Si, Ge and GaN, and no gate oxide or silicon nitride was checked.", "levels": "Passed in HSE06 and DD-r²SCAN, and missed in the other two. 55 of 57 were found, and missed by 0.13 eV on average (10% of the gap), and by up to 0.67. DD-r²SCAN's missed by 0.13, HISS's by 0.18 and r²SCAN's by 0.28. Differences within a host missed by 0.14 eV, which is 90% of their mean size, though those over 0.2 eV had the right sign in 93% of pairs. The only three in oxides (Ga₂O₃ and ZnO) were all about 0.4 eV too shallow (34 to 71% of their depth). HSE06's gaps of GaN and AlN are 8% too narrow, and the other hybrids' 5 to 16% too wide. Oxides' gaps may be further off.", "relaxation_energies": "Missed. 20 were too large by 0.17 eV on average (53% of the measured mean), as an offset and not a factor, and the other hybrids' were larger still. In GaN about 0.07 eV of that comes from how the measured ones are defined. Changes within a host were good to 28%, and those over 0.1 eV had the right sign in 96% of pairs. Ten phonon energies were 37% too low, largely as they leave out the ions beyond the cell.", "light": "Missed. All 16 energies were too low, by 0.45 eV on average (17%; DD-r²SCAN's missed by 12% and HISS's by 11%) and by up to 1.3 in ZnO, though changes over 0.2 eV within a host all had the right sign. Ten widths in GaN were within 11% on average, but their order was unreliable.", "cross_sections": "Missed badly. 30 of 44 got a value. The 16 that release under three times their relaxation energy were off by a median factor of 10, and by up to 10⁵. The other 14 were off by a median factor of about 6,000, and by up to 10¹⁰ or more, nearly all too low, as were all 7 at attractive centres.", "barriers": "Missed. The cross-sections' own had a value for only 11, which missed by 0.02 eV on average, or as much as their size. Of the 16 classical barriers on the curves, 8 were under 0.1 eV, and the rest were 0.12 to 2.3 eV. So a high barrier or a small cross-section here doesn't show that the real capture is slow."}, "known_error": "A random sample, of 69 levels of 25 defects, was repeated in HSE06 in a cell about twice as large, at one k-point. In gaps over 2 eV the levels moved by 0.3% of the gap on average, the relaxation energies by 1.5% of their mean and the barriers by 5% of theirs. In narrower gaps those were 1.3%, 7% and 27%, the last mostly in a few cases. Cross-sections typically moved under twofold, but at worst by over 10⁵ (in Ge). By the later, fuller set of those repeats, about one in nine distances between the minima, and one in seven Huang–Rhys factors, moved by 10% or more. Searching 26 crossings in all coordinates changed their barriers by about 20% of their mean, and lowered 5 by over 0.1 eV. In a small cell, VASP's HSE06 repeated 172 sums of the two relaxation energies to 0.3% of their mean in the wider gaps, and to 0.5% in the narrower. In one more it ended in another electronic state, and was 55% higher. A barrier that rests on an extended curve is rough. Searching 61 defects again, with three times the random moves, found a lower state at 7 of their 183 stable charges (4%).", "definitions": "Q is the mass-weighted distance along the straight line from the higher charge's minimum (x = 0) to the lower's (x = 1). A charge's relaxation energy is its energy at the other's structure above its own minimum. Its phonon energy is from the cell's curvature along Q about that minimum, and its Huang–Rhys factor counts the phonons in its relaxation. A barrier on the curves is the least classical energy at which the two states meet, with the carrier at its band's edge. Tunnelling or a crossing off the line can make a real activation energy far lower, and a repulsive centre's field adds to it. Marcus's is (released − λ)²/4λ, for the mean relaxation energy λ, where the two are within twofold. A capture is inverted if it releases more than the final charge's relaxation energy. Light's energies are vertical ones, between the level and that band's edge. They're given where they lie in the gap and both charges keep the carrier on the defect, and don't show that it glows. A width is at half height, for a Gaussian. It takes one vibration along the line for all those in the cell, and so is narrower than they would give wherever soft and stiff ones both take part. A cross-section is for direct capture by many phonons alone, into one final structure, and is the coefficient over √(3kT/m), with the density-of-states mass. It leaves out capture through excited or hydrogen-like states, other vibrations, Auger capture and light, so a real one can be far larger. The carrier is taken to be in its band, though many oxides trap holes by themselves. A host's atom between the sites, with an empty site beside it, has sometimes just swung aside by about 1 Å, with its bonds whole. A small v is a vacancy.", "notes_with_values_in_HSE06_unless_they_name_another_method": ["In this host HSE06 traps a hole with no defect, about 0.11 eV from its band's edge. So a defect binds one only by as much as its level is deeper than that.", "Some of these results are doubtful; see the notes after them."], "band_gap_eV": {"HSE06": 5.72, "DD-r²SCAN": 6.58, "HISS": 6.58, "r²SCAN": 4.59}, "level_above_valence_band_eV": {"HSE06": 2.84, "DD-r²SCAN": 3.11, "HISS": 3.35, "r²SCAN": 1.85}, "distance_between_the_minima_u½Å": {"HSE06": 4.8, "DD-r²SCAN": 4.77, "HISS": 4.72, "r²SCAN": 4.8}, "longest_move_of_an_atom_Å": {"HSE06": 0.55, "DD-r²SCAN": 0.55, "HISS": 0.53, "r²SCAN": 0.54}, "part_of_each_relaxation_energy_from_ions_beyond_the_cell_eV": 0.28, "states": [{"charge": 1, "net_spin_μB": 0, "structure_in_HSE06": "One C lies 0.47 Å from a 4-fold site of O, with 1 O at 1.53 Å, 1 Nb at 1.97 Å and 3 Hf at 2.27 to 2.39 Å. One Nb lies on a 7-fold site of Hf, with 6 O at 1.94 to 2.38 Å and 1 C at 1.97 Å. Those two atoms are 1.97 Å apart.", "relaxation_energy_eV": {"HSE06": 2.16, "DD-r²SCAN": 2.16, "HISS": 2.29, "r²SCAN": 1.81}, "phonon_energy_meV": {"HSE06": 47, "DD-r²SCAN": 47, "HISS": 49, "r²SCAN": 43}, "Huang_Rhys_factor": {"HSE06": 44.0, "DD-r²SCAN": 44.0, "HISS": 44.0, "r²SCAN": 39.0}}, {"charge": 0, "net_spin_μB": 1, "structure_in_HSE06": "One C lies on a 4-fold site of O, with 1 Nb at 2.00 Å, 3 Hf at 2.23 to 2.33 Å and 5 O at 2.40 to 2.77 Å. One Nb lies on a 7-fold site of Hf, with 6 O at 1.95 to 2.35 Å and 1 C at 2.00 Å. Those two atoms are 2.00 Å apart.", "relaxation_energy_eV": {"HSE06": 2.36, "DD-r²SCAN": 2.52, "HISS": 2.37, "r²SCAN": 2.56}, "phonon_energy_meV": {"HSE06": 36, "DD-r²SCAN": 37, "HISS": 38, "r²SCAN": 35}, "Huang_Rhys_factor": {"HSE06": 61.0, "DD-r²SCAN": 64.0, "HISS": 58.0, "r²SCAN": 69.0}}], "electron_capture": {"reaction": "C_O–Nb_Hf(+1) + e⁻ → C_O–Nb_Hf(0)", "centre": "attractive", "energy_released_eV": {"HSE06": 2.88, "DD-r²SCAN": 3.47, "HISS": 3.22, "r²SCAN": 2.73}, "barrier_rests_on_an_extended_curve_in": "HSE06, DD-r²SCAN, HISS and r²SCAN", "barrier_on_the_curves_eV": {"HSE06": 0.0, "DD-r²SCAN": 0.02, "HISS": 0.0, "r²SCAN": 0.01}, "Marcus's_barrier_eV": {"HSE06": 0.04, "DD-r²SCAN": 0.14, "HISS": 0.09, "r²SCAN": 0.03}, "emitted_light_eV": {"HSE06": 0.52, "DD-r²SCAN": 0.96, "HISS": 0.85, "r²SCAN": 0.17}, "absorbed_light_that_frees_the_carrier_eV": {"HSE06": 5.04, "DD-r²SCAN": 5.63, "HISS": 5.51, "r²SCAN": 4.54}, "no_cross_section": "No usable electron–phonon coupling was obtained."}, "hole_capture": {"reaction": "C_O–Nb_Hf(0) + h⁺ → C_O–Nb_Hf(+1)", "centre": "neutral", "energy_released_eV": {"HSE06": 2.84, "DD-r²SCAN": 3.11, "HISS": 3.35, "r²SCAN": 1.85}, "barrier_on_the_curves_eV": {"HISS": "not found, as the level stops moving", "r²SCAN": 0.0}, "Marcus's_barrier_eV": {"HSE06": 0.04, "DD-r²SCAN": 0.06, "HISS": 0.11, "r²SCAN": 0.01}, "emitted_light_eV": {"HSE06": 0.68, "DD-r²SCAN": 0.95, "HISS": 1.07}, "its_width_at_0_K_eV": {"HSE06": 0.45, "DD-r²SCAN": 0.45, "HISS": 0.47}, "absorbed_light_that_frees_the_carrier_eV": {"HSE06": 5.2, "DD-r²SCAN": 5.62, "HISS": 5.72, "r²SCAN": 4.42}, "no_cross_section": "No usable electron–phonon coupling was obtained."}, "agreement_between_methods": {"the_level_lies": {"in the gap's lower half": "HSE06, DD-r²SCAN and r²SCAN", "in the gap's upper half": "HISS"}, "the_lower_barrier_on_the_curves_is": {"the electron's": "HSE06 and DD-r²SCAN", "neither, within 0.05 eV or both too high": "r²SCAN"}, "the_electron's_capture_is": {"inverted": "HSE06, DD-r²SCAN, HISS and r²SCAN"}, "the_hole's_capture_is": {"inverted": "HSE06, DD-r²SCAN, HISS and r²SCAN"}, "range_of_λ_among_the_hybrids_as_percent_of_its_mean": 3}, "atoms_in_HSE06": {"orbital_that_takes_the_carrier": "By Löwdin's projections at x = 0.4 and one k-point, which can make like atoms differ, it has 38% on C1 (mostly p), 20% on O1 (mostly p), 10% on Hf3 (mostly d) and 8% on Nb1 (mostly d), and 1% on the half of the atoms that is furthest from the defect.", "bonds_and_near_distances_that_change_most_Å_from_+1_to_0": ["O1–C1 1.528 → 2.400", "Hf4–O1 2.625 → 2.070", "Hf2–O1 2.982 → 3.521", "Hf3–C1 2.388 → 2.226", "Hf1–O9 2.082 → 2.218", "Hf2–C1 2.355 → 2.264"], "columns": "atom | place at x = 0, in Å from the defect's middle | move to x = 1, in Å | moments at x = 0 and 1, in μB | Bader charges likewise", "nearest_atoms": ["C1 | 0.57 0.51 -0.61 | 0.35 0.02 0.14 | 0.00 0.52 | -0.95 -1.42", "Nb1 | -0.57 -0.51 0.61 | 0.03 0.08 -0.13 | 0.00 0.02 | 2.67 2.69", "O1 | -0.71 0.13 -1.35 | -0.54 0.05 -0.08 | 0.00 0.09 | -1.16 -1.30", "O2 | -1.75 0.91 1.18 | 0.02 0.04 -0.02 | 0.00 0.00 | -1.30 -1.30", "O3 | 0.10 -1.94 1.85 | 0.00 0.04 -0.06 | 0.00 0.00 | -1.36 -1.37", "O4 | -2.24 -1.53 0.08 | 0.02 -0.04 0.02 | 0.00 0.00 | -1.33 -1.33", "O5 | 0.57 0.54 2.09 | -0.01 0.02 -0.01 | 0.00 0.04 | -1.37 -1.36", "Hf1 | -0.04 1.87 -2.33 | -0.06 -0.15 0.12 | 0.00 0.09 | 2.71 2.71", "Hf2 | 2.04 -0.93 -1.76 | 0.03 0.00 -0.01 | 0.00 0.03 | 2.72 2.71", "O6 | 0.52 -2.15 -0.73 | -0.01 0.03 -0.04 | 0.00 0.00 | -1.38 -1.38", "Hf3 | 1.61 2.12 0.82 | 0.04 0.04 0.04 | 0.00 0.09 | 2.72 2.68", "O7 | 0.57 3.24 -0.83 | -0.03 -0.03 0.03 | 0.00 0.01 | -1.41 -1.41", "O8 | 1.48 0.59 -3.22 | -0.03 -0.03 0.03 | 0.00 0.01 | -1.41 -1.41", "Hf4 | -3.06 -0.97 -1.76 | 0.08 0.05 0.01 | 0.00 0.01 | 2.76 2.77", "O9 | 1.01 3.27 -3.45 | -0.04 -0.04 0.05 | 0.00 0.00 | -1.40 -1.41"]}, "curves_in_HSE06": {"columns": "x | Q in u½Å | the cell's energy in eV above its own minimum, of C_O–Nb_Hf(+1) | of C_O–Nb_Hf(0). Brackets mark a point that the curve leaves out, as one charge's electrons are changing their state there or before it, and a dash one that wasn't obtained.", "points": ["-0.48 | -2.30 | 2.673 | (5.178)", "-0.38 | -1.84 | 1.459 | (3.894)", "-0.28 | -1.33 | 0.635 | (2.975)", "-0.19 | -0.92 | 0.271 | (2.532)", "0.00 | 0.00 | 0.000 | (2.077)", "0.20 | 0.96 | 0.172 | 1.850", "0.40 | 1.92 | 0.545 | 1.112", "0.60 | 2.88 | 0.985 | 0.507", "0.80 | 3.84 | 1.431 | 0.132", "1.00 | 4.80 | 1.879 | 0.000", "1.21 | 5.80 | 2.416 | 0.164", "1.39 | 6.69 | 3.073 | 0.634", "1.57 | 7.52 | (3.991) | 1.439", "1.73 | 8.32 | – | 2.640"]}, "host_crystal": {"primitive_cell_Å": ["5.1136 0.0000 -0.0068", "0.0000 5.1816 0.0000", "-0.8647 0.0000 5.2237"], "supercell_matrix": [[-1, 2, -1], [1, 2, 1], [2, -1, -1]], "nearest_image_Å": 12.4, "means_over_directions_in_r²SCAN": {"optical_permittivity": 4.55, "static_permittivity": 17.6, "mean_longitudinal_optical_phonon_meV": 83}, "masses_of_one_band_and_valley_in_HSE06": {"electron": {"density_of_states": 1.6, "harmonic_mean": 1.3}, "hole": {"density_of_states": 3.1, "harmonic_mean": 2.7}}}, "notes_on_the_results": {"notes_with_values_in_HSE06_unless_they_name_another_method": ["C_O–Nb_Hf(+1) is never the lowest charge (a negative U), by at least 0.09 eV: +2 and -1 are equal at 2.67 eV from the valence band's edge, though their lowest states and its own aren't all on one kind of site.", "At the other charge's structure C_O–Nb_Hf(+1) has a lower electronic state than the one whose values are given: by 0.21 eV in HSE06 (net spin 0 μB), 0.38 eV in DD-r²SCAN (net spin 0 μB), 0.29 eV in HISS (net spin 0 μB) and 0.29 eV in r²SCAN (net spin 2 μB).", "This C_O–Nb_Hf(0) lies 0.08 eV above the lowest that was found at that charge, and so is metastable. The level between the two charges' lowest states is at 2.76 eV from the valence band's edge.", "C_O–Nb_Hf(0) is never the lowest charge (a negative U), by at least 0.18 eV: +2 and -1 are equal at 2.67 eV from the valence band's edge, though their lowest states and its own aren't all on one kind of site.", "In HSE06, DD-r²SCAN, HISS and r²SCAN the carrier changes its orbital on the defect between the minima. The curves keep to one orbital, so barriers beyond that change are less sure.", "In HISS the level stops moving along the line before it reaches the valence band. An excited state, which an extended curve may follow, or other motions could still take it there, so this doesn't show that holes are captured slowly."]}, "run_times": ["HSE06 relaxation and search for lower electronic states in our DFT code, 4 runs (144 atoms): 32 to 58 s each on one H100.", "HSE06 in our DFT code: both charges' relaxations, the points of both curves, and the searches for lower electronic states (144 atoms): 326 s on one H100.", "HSE06 relaxation of the perfect supercell, and band edges in the primitive cell, in our DFT code (144 atoms): 19 s on one H200.", "HSE06 electron–phonon couplings with the band edges in our DFT code (144 atoms): 81 s on one H100.", "DD-r²SCAN in our DFT code: both charges' relaxations, the points of both curves, and the searches for lower electronic states (144 atoms): 410 s on one H100.", "DD-r²SCAN relaxation of the perfect supercell, and band edges in the primitive cell, in our DFT code (144 atoms): 17 s on one H200.", "HISS in our DFT code: both charges' relaxations, the points of both curves, and the searches for lower electronic states (144 atoms): 432 s on one H100.", "HISS relaxation of the perfect supercell, and band edges in the primitive cell, in our DFT code (144 atoms): 49 s on one H200.", "r²SCAN in our DFT code: both charges' relaxations, the points of both curves, and the searches for lower electronic states (144 atoms): 1,608 s on 32 vCPUs (AMD EPYC 9755).", "r²SCAN relaxation of the perfect supercell, and band edges in the primitive cell, in our DFT code (144 atoms): 20 s on 32 vCPUs (AMD EPYC)."]}